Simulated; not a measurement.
{"material": "amorphous SiO₂/largely crystalline HfO₂ with an oxide layer of 50% Ge and 50% Li, at 3.6×10¹⁴ cations/cm²", "family": "thinner and thicker dipole layers between amorphous silica and largely crystalline hafnia", "design": {"dopant": "Li", "codopant": "Ge", "share": 50, "cations": 4}, "added_cations_1e14_per_cm2": {"Ge": 1.81, "Li": 1.81}, "method": "Learned potentials made this structure. NEP89 quenched the two films, and PET-MAD relaxed them, and then, with every mass set to 25 u, melted the middle of the stack at 5000 K, held it at 3200 K for 4.5 ps, cooled it to 1400 K in 9 ps and then to 100 K, and relaxed it. r²SCAN at 500 eV (PAW, Γ point, dipole correction) then relaxed it for up to 12 steps, towards 0.12 eV/Å. Atoms tagged 0 stayed where the potentials put them, and those tagged 2 moved as one body. The undoped stacks' and crystalline oxides' values were calculated beforehand in the DFT code, with the same PAW files. A threshold shift is the vacuum step of a blank, which is the same stack with a layer of HfO₂, less this stack's. The blank's layer has as many cations as this one. What HSE06 adds to the blank is taken from a blank with eight. No cell was tested for whether bonds still join the silica to the hafnia.", "check_against_measurements": "At this dose the method failed its check. With La, Al and Y, mean shifts from the blank were 0.165 V off, where predicting no shift gives 0.166, though the three came out in the measured order. From the stack with no layer, which wasn't the check's zero, they were 0.05 V off. The measured values were interpolated or scaled from other doses, and the other elements and quantities are unchecked at this one. No measured shift was compared for Ge. No measured shift was compared for Li.", "limits": "There is no silicon channel, gate metal or fixed charge, and the layer was put at the interface by hand. The potentials have no explicit long-range electrostatics. PET-MAD's energies favour large dipoles more than r²SCAN's do, so it probably exaggerates differences between layers. The slab's free faces can set its gap. The melt's height is fixed by an assumed volume for each oxide, which the added thickness mostly repeats.", "note": "This is one small glass. Its step scatters from glass to glass by 0.6 to 1.2 V, depending on the layer, so only the mean of many is a prediction. A state's shares are as the DFT code divides it among the atoms, and another division would give other shares.", "zero_of_the_shifts": "The blank only adds HfO₂ to HfO₂, which should shift nothing, yet its vacuum step lies 0.21 ± 0.05 V from that of the stack with no layer, for an unknown cause. So the zero of these shifts is unsure by about that much, and those from the blank were mostly more negative than the measured ones.", "threshold_shift_of_all_cells_V": {"mean": -0.476, "standard_error": 0.076, "cells": 126, "mean_from_the_stack_with_no_layer": -0.257}, "r2SCAN": {"vacuum_step_hafnia_less_silica_eV": -1.307, "slab_gap_eV": 4.245, "highest_filled_state_shares": {"Si": 0.04, "O": 0.93, "Hf": 0.02, "Li": 0.01, "Ge": 0.01}, "lowest_empty_state_shares": {"Si": 0.0, "O": 0.4, "Hf": 0.6, "Li": 0.0, "Ge": 0.0}, "threshold_shift_V": 0.125, "largest_force_left_eV_per_angstrom": 0.445, "dopants": {"Ge": {"effective_coordination_number": 3.98, "oxygen_bond_angstrom": 1.735, "share_of_its_oxygens_on_Si": 0.88, "share_of_its_oxygens_on_Hf": 0.12}, "Li": {"effective_coordination_number": 3.07, "oxygen_bond_angstrom": 1.981, "share_of_its_oxygens_on_Si": 0.71, "share_of_its_oxygens_on_Hf": 0.71}}, "Si_O_Si_bridges": 41, "oxygens_on_one_Si": 13, "O_O_bonds": 0}, "structure_from_the_learned_potentials": {"cell_angstrom": [10.5, 10.5, 28.0], "elements": "Si Si O O O Si O Si Si O O Si O O Si O O O O O O Si O O Si Si Si Si O O O Si O O O O Si O Si O O O O O Si O O O Si O O Si O Si O O Si O O O Si O Si O O O O O Si O Si O O O O Hf O Hf O Hf O O Hf O Hf Hf O O Hf O O O Hf O Hf O Hf O O O Hf O Hf O Hf Hf O Hf O O O O O O O O O O O O Hf O O O O Hf Hf O O Hf O O O Hf Hf Hf O Hf O O Hf O O O Li O O Li Ge Ge O O O", "tags": "011011000100011110110110101111011001110111111100100100111010000011000100212111112222122221121212211111221112212111212121221212121222212221112211111111111", "positions_angstrom": [[5.265, 9.789, 6.517], [7.535, 5.797, 9.549], [0.823, 6.137, 13.805], [4.364, 3.748, 6.922], [8.551, 5.249, 10.678], [1.114, 4.674, 13.191], [2.082, 4.79, 7.573], [4.171, 7.804, 8.531], [0.012, 1.104, 7.244], [2.712, 0.038, 12.887], [4.382, 6.175, 8.25], [0.307, 8.926, 6.253], [2.952, 1.602, 7.727], [8.514, 2.075, 15.386], [10.245, 8.928, 11.446], [6.09, 9.021, 11.913], [8.851, 2.046, 12.701], [5.263, 8.869, 7.895], [0.098, 4.391, 11.933], [8.986, 8.963, 12.513], [6.665, 4.502, 9.043], [3.373, 0.905, 14.146], [1.835, 2.946, 9.434], [0.81, 10.486, 6.356], [4.576, 6.625, 13.746], [8.231, 9.89, 6.49], [1.554, 7.565, 13.59], [5.562, 7.666, 11.12], [4.012, 2.487, 13.213], [0.432, 10.441, 11.43], [0.596, 0.721, 8.742], [8.251, 1.964, 11.191], [1.207, 3.669, 14.428], [3.448, 6.298, 5.881], [4.139, 8.991, 5.591], [4.612, 0.141, 14.64], [1.912, 0.587, 11.614], [9.356, 2.671, 10.298], [2.056, 1.378, 9.06], [1.4, 8.563, 14.849], [9.597, 8.355, 10.05], [5.328, 7.652, 14.748], [6.685, 7.017, 10.18], [6.845, 2.75, 11.015], [9.801, 4.222, 10.552], [1.999, 2.215, 11.794], [1.498, 8.148, 5.462], [10.365, 4.466, 9.049], [7.832, 1.91, 13.965], [6.758, 9.815, 5.831], [2.825, 8.132, 7.672], [5.812, 3.399, 9.979], [8.307, 6.558, 8.342], [2.994, 7.885, 6.064], [4.29, 7.997, 10.146], [2.722, 0.442, 10.194], [3.236, 3.275, 11.92], [8.932, 0.849, 6.881], [0.919, 8.07, 12.151], [9.318, 9.075, 5.563], [3.603, 5.219, 7.142], [0.397, 2.699, 7.134], [4.455, 2.186, 7.529], [5.073, 0.924, 6.692], [4.441, 3.683, 10.882], [2.576, 4.648, 12.398], [5.297, 2.321, 8.928], [10.45, 8.149, 7.671], [1.056, 3.74, 8.242], [5.289, 6.598, 12.278], [9.045, 8.014, 8.5], [8.076, 9.159, 7.922], [1.812, 5.501, 22.479], [3.13, 7.242, 13.405], [8.807, 5.501, 22.475], [8.785, 8.111, 17.236], [7.231, 6.888, 16.72], [3.39, 5.772, 18.329], [10.492, 7.089, 16.827], [7.022, 0.141, 18.419], [8.8, 2.691, 22.535], [1.806, 0.25, 22.485], [0.058, 1.542, 22.113], [0.062, 0.289, 20.529], [8.916, 3.09, 17.113], [8.814, 9.38, 21.015], [8.812, 0.252, 22.486], [0.057, 3.015, 20.726], [3.559, 6.79, 22.111], [5.509, 1.435, 18.317], [3.344, 4.352, 16.823], [5.309, 7.94, 22.538], [7.044, 5.613, 18.336], [5.305, 0.25, 22.471], [1.776, 8.272, 16.931], [7.067, 0.283, 20.529], [1.81, 4.128, 21.008], [8.874, 4.308, 18.852], [1.767, 7.016, 18.594], [0.338, 1.914, 17.23], [4.913, 3.1, 17.413], [5.327, 9.486, 18.904], [8.804, 4.126, 21.009], [7.045, 5.537, 20.529], [0.1, 5.672, 18.385], [3.678, 0.245, 18.393], [3.37, 7.014, 16.63], [5.302, 4.13, 21.012], [1.812, 2.692, 22.536], [8.781, 6.806, 18.726], [1.809, 7.943, 22.537], [6.993, 3.955, 17.096], [0.018, 4.341, 16.798], [3.111, 1.971, 17.619], [7.064, 8.261, 20.726], [8.567, 1.48, 18.282], [5.304, 5.498, 22.49], [8.812, 9.496, 18.869], [3.547, 0.281, 20.524], [1.766, 4.461, 18.898], [5.31, 9.372, 21.008], [5.302, 2.691, 22.536], [1.762, 9.864, 18.732], [3.56, 8.257, 20.718], [7.934, 0.41, 10.834], [3.554, 1.541, 22.105], [1.726, 3.105, 16.314], [3.556, 3.005, 20.71], [5.196, 4.412, 18.916], [7.058, 6.79, 22.113], [0.062, 8.261, 20.716], [0.064, 5.538, 20.524], [7.052, 3.011, 20.716], [10.411, 0.353, 18.359], [0.062, 6.794, 22.107], [1.811, 9.378, 21.01], [3.563, 5.534, 20.527], [5.276, 8.08, 16.758], [3.615, 9.442, 16.914], [7.035, 9.413, 16.846], [7.055, 1.544, 22.107], [8.814, 7.94, 22.538], [5.086, 2.548, 15.566], [7.186, 0.395, 13.654], [0.75, 10.43, 15.144], [6.843, 3.184, 13.633], [2.182, 1.374, 15.113], [5.296, 9.316, 13.783], [7.569, 9.929, 12.234], [5.247, 3.471, 14.174], [4.688, 5.093, 14.28], [5.274, 6.788, 18.31], [10.405, 9.632, 16.8]]}, "structure_after_r2SCAN": {"cell_angstrom": [10.5, 10.5, 28.0], "elements": "Si Si O O O Si O Si Si O O Si O O Si O O O O O O Si O O Si Si Si Si O O O Si O O O O Si O Si O O O O O Si O O O Si O O Si O Si O O Si O O O Si O Si O O O O O Si O Si O O O O Hf O Hf O Hf O O Hf O Hf Hf O O Hf O O O Hf O Hf O Hf O O O Hf O Hf O Hf Hf O Hf O O O O O O O O O O O O Hf O O O O Hf Hf O O Hf O O O Hf Hf Hf O Hf O O Hf O O O Li O O Li Ge Ge O O O", "tags": "011011000100011110110110101111011001110111111100100100111010000011000100212111112222122221121212211111221112212111212121221212121222212221112211111111111", "positions_angstrom": [[5.265, 9.789, 6.517], [7.5, 5.812, 9.546], [0.58, 5.863, 13.829], [4.364, 3.748, 6.922], [8.545, 5.299, 10.666], [0.948, 4.416, 13.207], [2.082, 4.79, 7.573], [4.171, 7.804, 8.531], [0.012, 1.104, 7.244], [2.657, -0.18, 12.84], [4.382, 6.175, 8.25], [0.307, 8.926, 6.253], [2.952, 1.602, 7.727], [8.314, 1.676, 15.386], [10.115, 8.889, 11.477], [5.956, 9.017, 11.752], [8.59, 2.002, 12.709], [5.263, 8.869, 7.895], [-0.024, 4.173, 11.914], [8.818, 9.074, 12.476], [6.665, 4.502, 9.043], [3.014, 0.362, 14.34], [1.822, 2.94, 9.437], [0.81, 10.486, 6.356], [4.348, 6.593, 13.792], [8.231, 9.89, 6.49], [1.266, 7.312, 13.638], [5.431, 7.623, 11.131], [4.104, 2.468, 12.912], [0.42, 10.325, 11.407], [0.596, 0.721, 8.742], [8.014, 2.026, 11.188], [0.959, 3.377, 14.43], [3.448, 6.298, 5.881], [4.139, 8.991, 5.591], [4.321, -0.153, 14.938], [1.892, 0.492, 11.59], [9.112, 2.687, 10.243], [2.056, 1.378, 9.06], [0.993, 8.235, 14.942], [9.516, 8.333, 10.059], [4.968, 7.567, 14.921], [6.562, 6.936, 10.213], [6.638, 2.888, 11.129], [9.71, 4.182, 10.512], [1.953, 2.106, 11.774], [1.498, 8.148, 5.462], [10.365, 4.466, 9.049], [7.594, 1.784, 13.976], [6.758, 9.815, 5.831], [2.825, 8.132, 7.672], [5.696, 3.476, 9.96], [8.307, 6.558, 8.342], [2.994, 7.885, 6.064], [4.176, 7.953, 10.137], [2.713, 0.396, 10.166], [3.168, 3.235, 11.821], [8.932, 0.849, 6.881], [0.638, 7.907, 12.244], [9.318, 9.075, 5.563], [3.603, 5.219, 7.142], [0.397, 2.699, 7.134], [4.455, 2.186, 7.529], [5.073, 0.924, 6.692], [4.24, 3.818, 10.684], [2.416, 4.509, 12.449], [5.297, 2.321, 8.928], [10.45, 8.149, 7.671], [1.056, 3.74, 8.242], [5.111, 6.639, 12.349], [9.045, 8.014, 8.5], [8.076, 9.159, 7.922], [1.21, 4.938, 22.513], [2.851, 7.083, 13.461], [8.206, 4.938, 22.51], [8.217, 7.595, 17.28], [6.594, 6.427, 16.847], [2.82, 5.245, 18.411], [9.932, 6.602, 16.87], [6.465, -0.361, 18.454], [8.199, 2.128, 22.569], [1.205, -0.313, 22.519], [-0.543, 0.979, 22.147], [-0.539, -0.274, 20.564], [8.42, 2.596, 17.179], [8.212, 8.817, 21.05], [8.211, -0.311, 22.521], [-0.544, 2.452, 20.761], [2.958, 6.228, 22.146], [4.952, 0.901, 18.23], [2.77, 3.901, 16.888], [4.708, 7.378, 22.573], [6.467, 5.075, 18.392], [4.703, -0.313, 22.506], [1.21, 7.801, 17.012], [6.466, -0.28, 20.563], [1.209, 3.565, 21.042], [8.32, 3.782, 18.902], [1.189, 6.49, 18.648], [-0.143, 1.413, 17.313], [4.378, 2.607, 17.36], [4.753, 8.939, 18.88], [8.203, 3.563, 21.044], [6.444, 4.974, 20.563], [-0.46, 5.161, 18.428], [3.102, -0.224, 18.418], [2.845, 6.562, 16.739], [4.701, 3.567, 21.046], [1.21, 2.13, 22.57], [8.216, 6.268, 18.758], [1.208, 7.38, 22.572], [6.474, 3.431, 17.136], [-0.504, 3.851, 16.818], [2.59, 1.486, 17.583], [6.462, 7.698, 20.761], [8.006, 0.952, 18.284], [4.703, 4.936, 22.524], [8.218, 8.956, 18.907], [2.946, -0.282, 20.558], [1.177, 3.918, 18.947], [4.709, 8.809, 21.042], [4.7, 2.128, 22.57], [1.178, 9.336, 18.754], [2.959, 7.694, 20.753], [7.674, 0.494, 10.78], [2.953, 0.978, 22.139], [1.222, 2.657, 16.319], [2.955, 2.442, 20.745], [4.618, 3.828, 18.936], [6.457, 6.227, 22.148], [-0.539, 7.698, 20.751], [-0.538, 4.975, 20.558], [6.45, 2.448, 20.751], [9.835, -0.153, 18.387], [-0.539, 6.231, 22.141], [1.21, 8.816, 21.044], [2.962, 4.971, 20.562], [4.67, 7.598, 16.956], [3.013, 9.001, 16.95], [6.519, 9.006, 16.815], [6.454, 0.981, 22.142], [8.213, 7.378, 22.573], [4.432, 2.434, 15.436], [6.891, 0.307, 13.614], [0.162, 10.007, 15.226], [6.664, 3.116, 13.954], [1.711, 0.909, 15.079], [5.863, 9.468, 14.926], [7.347, 9.943, 12.134], [4.965, 3.389, 14.132], [4.54, 5.053, 14.312], [4.693, 6.235, 18.462], [9.803, 9.148, 16.828]]}, "run_times": ["melt and quench of 2 cells with the learned potential PET-MAD, 64 runs (153 atoms): 1,897 to 5,195 s each on 4 vCPUs (AMD EPYC, Intel Xeon).", "r²SCAN relaxation, 127 runs (153 atoms): 91 to 842 s each on 16 vCPUs (AMD EPYC, Intel Xeon).", "HSE06 single point, 4 runs (153 atoms): 380 to 517 s each on 16 vCPUs (AMD EPYC)."]}